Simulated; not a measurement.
{"formula": "TaRu3Si2", "space_group": "P4/mmm", "property": "electric field gradients and quadrupole couplings", "method": {"name": "r²SCAN", "program": "dft", "known_error": "In our tests on 74 crystals, 83 quadrupole couplings of various elements lay typically 10% from the measured ones, and within 25% four times in five, though small ones can be far off."}, "notes": ["The gradients are for atoms at rest. Vzz is the tensor's principal value of largest size. A coupling is the size of eQVzz/h, for the isotope's tabulated quadrupole moment Q (Stone, IAEA, INDC(NDS)-0833, 2021). A site's number counts its element's sites in the structure's order.", "Spin–orbit coupling is left out, which can move the gradients at and beside Ta. In our tests it moved some heavy elements' by next to nothing, and Bi's in Bi₂Se₃ by over half."], "caution": "Some of these results are doubtful; see the notes after them.", "structure": {"cell": {"a": 2.918, "c": 9.458}, "sites": [["Ta", "1a", 0, 0, 0], ["Ru", "1d", 0.5, 0.5, 0.5], ["Ru", "2h", 0.5, 0.5, 0.1968], ["Si", "2g", 0, 0, 0.3418]], "relaxed_in": "r²SCAN", "starting_structure": "a calculated one from the Alexandria database"}, "values": {"sites": {"Ta": {"Vzz_1e21_V_per_m2": 11.7, "asymmetry": 0.0, "isotope": "181Ta", "quadrupole_coupling_size_MHz": 894, "highest_NQR_line_MHz": 191}, "Ru1": {"Vzz_1e21_V_per_m2": -3.18, "asymmetry": 0.0, "Vzz_axis": "along c", "isotope": "101Ru", "quadrupole_coupling_size_MHz": 35.3, "highest_NQR_line_MHz": 10.6}, "Ru2": {"Vzz_1e21_V_per_m2": -0.84, "asymmetry": 0.0, "Vzz_axis": "along c", "isotope": "101Ru", "quadrupole_coupling_size_MHz": 9.36, "highest_NQR_line_MHz": 2.81}, "Si": {"Vzz_1e21_V_per_m2": -0.68, "asymmetry": 0.0}}}, "ground_state": {"method": "r²SCAN", "program": "dft", "energy_above_hull_meV_per_atom": 36, "magnetic_order": "none"}, "notes_on_the_results": {"notes": ["At Ru2, a coarser mesh of k-points changes the gradient by 5%.", "By Löwdin's projections, Ru1's d orbitals hold 7.58 electrons, and dxy + dx²−y² − (dxz + dyz)/2 − dz² is 0.00, with z along the axis of Vzz; Ru2's d orbitals hold 7.48 electrons, and dxy + dx²−y² − (dxz + dyz)/2 − dz² is −0.02, with z along the axis of Vzz. These counts move charge from anions to cations, so they compare only between sites with like neighbours, and to about 0.03 electron. A positive imbalance makes Vzz more positive, but uneven p orbitals, which aren't counted, often outweigh it.", "At Ta and Si, a coarser mesh of k-points may change the gradient by up to a quarter, or by 0.04 × 10²¹ V/m² where it is small."]}, "run_times": {"this_property": ["r²SCAN single point with electric field gradients (6 atoms, 4,704 k-points): 10 s on 16 vCPUs (AMD EPYC).", "r²SCAN single point with electric field gradients (6 atoms, 2,312 k-points): 15 s on 4 vCPUs (AMD EPYC).", "r²SCAN single point (6 atoms, 1,152 k-points): 15 s on 4 vCPUs (AMD EPYC).", "Together these used 4.7 vCPU-minutes."]}}